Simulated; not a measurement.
{"formula": "Mg3Mo2O8(OH)2", "space_group": "P2_1/c", "property": "refractive index and optical absorption", "method": {"name": "r²SCAN by independent particles, moved to HSE06's gap, without excitons, local fields, phonons or spin–orbit coupling", "program": "dft", "known_error": "In our tests on 54 crystals with direct gaps over 1.2 eV, it missed the refractive index measured below the gap by 3% on average, while Abbe numbers were about a quarter too high, and absorption near the edge was often only half the measured."}, "notes": ["The onsets share the error of HSE06's gap. In our tests on 35 oxides of early transition metals to which it gave over 4 eV, HSE06's gap was always wider than the measured one, mostly an edge of absorption, by 1.0 eV on average.", "Coordinates of k are in the reciprocal axes of the conventional cell.", "The remaining notes are on the crystal's structure and ground state.", "In a wide-gap oxide of Ti, V, Nb, Ta, Mo or W, the gap in r²SCAN is typically 0 to 15% below the measured edge of absorption, by our tests."], "structure": {"cell": {"a": 5.337, "b": 14.672, "c": 6.766, "beta": 127.63}, "sites": [["Mg", "2a", 0, 0, 0], ["Mg", "4e", 0.4119, 0.0992, 0.5172], ["Mo", "4e", 0.3964, 0.6537, 0.3759], ["O", "4e", 0.0212, 0.6416, 0.0881], ["O", "4e", 0.1922, 0.5245, 0.8573], ["O", "4e", 0.3129, 0.1095, 0.1505], ["O", "4e", 0.3999, 0.5887, 0.601], ["O", "4e", 0.4571, 0.7312, 0.9572], ["H", "4e", 0.0691, 0.5553, 0.8978]], "relaxed_in": "r²SCAN", "starting_structure": "a guess, made by putting other elements into another crystal's structure, and relaxing or resizing it with learned potentials"}, "values": {"refractive_index_at_long_wavelengths": 1.83, "electronic_permittivity": 3.36, "refractive_index_at_589_nm": 1.87, "refractive_index_at_589_nm_by_polarisation": {"at 4° from a": 1.86, "nearly perpendicular to the ab plane": 1.86, "along b": 1.89}, "birefringence_at_long_wavelengths": 0.029, "birefringence_at_589_nm": 0.032, "abbe_number": 33, "onset_of_direct_absorption_at_1_per_μm_eV": 5.67, "onset_above_band_gap_eV": 0.02, "onset_of_direct_absorption_at_10_per_μm_eV": 5.78, "direct_absorption_at_589_nm_per_μm": 0, "efficiency_of_an_ideal_solar_cell_0.5_μm_thick_by_direct_absorption_percent": 0.0}, "ground_state": {"method": "r²SCAN", "program": "dft", "energy_above_hull_meV_per_atom": 0, "magnetic_order": "none"}, "notes_on_the_results": {"notes": ["Every transition is moved up by 1.13 eV, which makes the least direct gap 5.65 eV, as in HSE06. That is also its band gap.", "The transition across r²SCAN's least direct gap, at the zone-boundary point k = (0.5, 0, 0), is weak: its Kane energy 2|p|²/m is 0.24 eV, as a mean over polarisations. Several states lie at each end, and the Kane energy is summed over those at one end. The first transition at that point whose mean Kane energy is 1 eV or more lies 0.46 eV higher.", "Some polarisation reaches 1 per μm at 5.66 eV, and at 5.79 eV all of them do, a spread of 0.13 eV. The first polarisation lies nearly perpendicular to the ab plane and the last at 17° from a, 83° apart.", "Up to 13 eV, the mean ε₂, smoothed by 0.1 eV, has peaks of 5.6 at 6.2 eV, 4.0 at 8.3 eV, 4.7 at 10.2 eV and 3.2 at 11.1 eV."]}, "run_times": {"this_property": ["HSE06 single point with band energies (34 atoms, 12 k-points, bands at 7 k-points): 54 s on 16 vCPUs (Intel Xeon).", "r²SCAN single point with independent-particle optics (34 atoms, 48 k-points, 24-point k-mesh for the optics, 234 bands, k·p interpolation between the k-points): 56 s on 16 vCPUs (Intel Xeon).", "r²SCAN single point with independent-particle optics (34 atoms, 48 k-points, 1 k-point for the optics, 81 empty bands): 21 s on 16 vCPUs (Intel Xeon).", "Together these used 35 vCPU-minutes."]}}